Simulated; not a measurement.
{"formula": "Tl6I5F", "space_group": "C2/m", "property": "Bader charges", "method": {"name": "r²SCAN+rVV10, with Bader's analysis of the density", "program": "our DFT code", "known_error": "In our tests on over 100 crystals, our DFT code's and VASP's mean charges of an element differed by 0.01 e in the median, and by about 0.3 e at most, in perchlorates, where our DFT code's match a calculation with all the electrons."}, "notes": ["A Bader charge is not an oxidation state: in a salt it's usually smaller, and in an alloy it also counts how the atoms share the space.", "Our own script averages the atoms' charges, and gives any maximum of the density on a bond between two like atoms of a non-metal or metalloid to those atoms.", "The values leave out spin–orbit coupling.", "The remaining notes are on the crystal's structure and ground state.", "Without spin–orbit coupling, the gap in r²SCAN+rVV10 of a halide of Tl or Pb is typically about 10% too narrow.", "With spin–orbit coupling a gap in r²SCAN+rVV10 is usually too narrow, so it needn't be nearer the real one than the gap without."], "structure": {"cell": {"a": 7.896, "b": 14.857, "c": 8.17, "beta": 113.49}, "sites": [["Tl", "4i", 0.3308, 0, 0.7307], ["Tl", "8j", 0.209, 0.3518, 0.7157], ["I", "2a", 0, 0, 0], ["I", "4g", 0, 0.3045, 0], ["I", "4h", 0, 0.1496, 0.5], ["F", "2d", 0, 0.5, 0.5]], "relaxed_in": "r²SCAN+rVV10", "starting_structure": "a calculated one from the Alexandria database"}, "values": {"mean_charges_e": {"Tl": 0.61, "I": -0.57, "F": -0.83}, "mean_basin_volumes_Å3": {"Tl": 31.4, "I": 47.1, "F": 15.8}}, "ground_state": {"method": "r²SCAN+rVV10", "program": "our DFT code", "energy_above_hull_meV_per_atom": 52, "magnetic_order": "none"}, "run_times": {"this_property": ["Our DFT code, r²SCAN+rVV10 single point with Bader charges (12 atoms, 108 k-points): 8 s on 16 vCPUs (AMD EPYC)."]}}